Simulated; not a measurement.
{"formula": "K2RhF6", "space_group": "P-3m1", "property": "band gap", "method": {"name": "HSE06, without phonons or spin–orbit coupling", "program": "dft", "known_error": "In our one test on a magnet of a 4d or 5d metal HSE06's gap was about 2 eV wider than the measured one, and in 44 magnetic insulators of 3d metals it missed by 0.7 eV on average."}, "notes": ["Whether the gap is direct is judged in the zone of the magnetic cell, which is twice as large as the crystal's primitive cell and folds its bands.", "An atomic sphere holds only a third to three quarters of a 4d or 5d ion's spin.", "The remaining notes are on the crystal's structure and ground state.", "r²SCAN can choose the wrong magnetic order, or give one to a crystal that really has none."], "caution": "The crystal's structure or ground state is in some doubt; see the notes after the results.", "values": {"band_gap_eV": 2.25, "gap_type": "indirect", "least_direct_gap_eV": 2.36, "sizes_of_the_largest_moments_within_atomic_spheres_μB": {"Rh": 0.63}}, "structure": {"cell": {"a": 5.716, "c": 4.61}, "sites": [["K", "2d", "1/3", "2/3", 0.286], ["Rh", "1a", 0, 0, 0], ["F", "6i", 0.1618, 0.8382, 0.7707]], "relaxed_in": "r²SCAN", "starting_structure": "a calculated one from the Materials Project"}, "ground_state": {"method": "r²SCAN", "program": "dft", "energy_above_hull_meV_per_atom": 0, "band_gap_eV": 0.42, "magnetic_order": "antiferromagnetic"}, "notes_on_the_results": {"notes": ["The remaining notes are on the crystal's structure and ground state.", "Learned potentials relaxed some other structures of this formula and put them higher, and DFT didn't calculate them, so one may still be lower.", "The ground state leaves out spin–orbit coupling, which is strong on Rh, and can change or remove the moments, and with them the order and any gap."]}, "run_times": {"this_property": ["HSE06 single point with band energies (18 atoms, 36 k-points, bands at 3 k-points, spin-polarised): 38 s on 16 vCPUs (AMD EPYC)."]}}